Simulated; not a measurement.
{"series": "The residual resistivity of amorphous Ni–Al–N with Ni:Al about 2:3", "what_changes": "the share of N", "about": "These values are gathered from the members' own records, and the series may have further members that aren't given here. A pair of members is compared in the methods that have both. The methods disagree on it if two put it in opposite orders, each by more than any stated margin, and it's otherwise too close to tell if one is within that margin. Signs are counted likewise. A percentage is null where the mean size is within the margin. Agreement between methods doesn't show that they're right.", "quantities": [{"quantity": "the residual resistivity, in µΩ·cm", "methods_and_checks": ["The Kubo–Greenwood formula on plane-wave DFT in VASP, with our own extrapolation from an added scattering rate η to none, in three glasses of about 140 atoms that a learned potential quenched, with their atoms at rest after relaxations by a learned potential and then PBEsol. The cells' scatter leaves a value unsure by several per cent or more, in all the methods alike, so close members' order is unsure. We haven't tested the size of the glass's cell, or the speed of its quench. This method missed its lab check on glasses. r²SCAN (or PBEsol, for one with moments) was off by a factor of 1.5 on average, where our limit for passing is 1.35, against the measured resistivities of 14 amorphous alloys of transition metals with Si, Al or N. It was too low for 12 of them, and sevenfold too low for the richest in Si. It also put two of Ti with Si in the wrong order, among three pairs that differ only in composition. All were of two elements, only one had N, and none had Cu, Ru, Rh, Ir, B, C, O or two transition metals."], "members": [{"member": "10.0 at.% N", "r²SCAN": 195.0, "PBEsol": 183.0, "LDA": 180.0}, {"member": "25.0 at.% N", "note": "Above about 300 µΩ·cm, localisation and the functionals' too small gaps matter, so the true value may be far higher. Its elements have begun to part, on the scale of the whole cell, so the value may depend on the cell's size. A relaxation stopped early, with forces of up to 0.26 eV/Å and pressures of up to 0.4 GPa.", "r²SCAN": 357.0, "PBEsol": 338.0, "LDA": 337.0}], "agreement": {"margin": 10.0, "all methods": {"on_each_member's_sign": {"agree": 2, "disagree": 0}, "on_each_pair's_order": {"agree": 1, "disagree": 0}}, "PBEsol against r²SCAN": {"on_each_member's_sign": {"agree": 2, "disagree": 0}, "on_each_pair's_order": {"agree": 1, "disagree": 0}, "mean_difference": -15.5, "mean_absolute_difference_as_percent_of_the_mean_size": 5.6, "mean_absolute_difference_in_changes_between_members_as_percent_of_their_mean_size": 4.3}, "LDA against r²SCAN": {"on_each_member's_sign": {"agree": 2, "disagree": 0}, "on_each_pair's_order": {"agree": 1, "disagree": 0}, "mean_difference": -17.5, "mean_absolute_difference_as_percent_of_the_mean_size": 6.3, "mean_absolute_difference_in_changes_between_members_as_percent_of_their_mean_size": 3.1}}}]}